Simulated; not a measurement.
{"formula": "Zr4AlSn", "space_group": "I422", "property": "optical response and colour of a metal", "method": {"name": "r²SCAN", "program": "dft", "known_error": "In our tests on 21 metals, its reflectance near 633 nm missed the measured one by 4 percentage points in the median, but by 19 to 28 in copper, TiN and AuAl₂, and in an earlier test by 38 in VN."}, "notes": ["The spectrum is that of independent particles, without local fields or spin–orbit coupling. The free electrons' damping isn't calculated, but taken as 0.1 eV. The transitions between bands are smeared by 0.1 eV, and their lifetimes, which would smooth peaks and dips, are left out.", "A reflectance is a flat surface's at normal incidence, and the colour is that of its mirror reflection in daylight. They and ε are means over polarisations. The film is free-standing and has that mean ε, and the sunlight is AM1.5G. The sphere is far smaller than the wavelength, and a value for a range is a mean over photon energy.", "The lowest plasmon is taken as the first energy at which ε₁ rises through zero with an ε₂ under 2, or under 5 if that zero is sharp. The strongest peak of energy loss can lie far higher. Over 8 eV ε₁ often grazes zero, so the plasmon can be many eV wide, and another zero could have counted. Its energy hasn't been tested against measurement."], "structure": {"cell": {"a": 6.895, "c": 5.542}, "sites": [["Zr", "8j", 0.1506, 0.6506, 0.25], ["Al", "2a", 0, 0, 0], ["Sn", "2b", 0, 0, 0.5]], "relaxed_in": "r²SCAN", "starting_structure": "a guess, made by putting other elements into a structure that a learned potential had relaxed, and scaling its cell"}, "values": {"unscreened_plasma_energy_of_free_electrons_eV": 3.05, "least_unscreened_plasma_energy_over_polarisations_eV": 2.92, "polarisation_of_plasmon_and_onset": "along c", "lowest_plasmon_eV": 16.09, "interband_onset_eV": null, "reflectance_percent": {"450 nm": 51, "550 nm": 50, "633 nm": 50, "650 nm": 50}, "permittivity_at_633_nm": {"ε1": 3.8, "ε2": 18}, "interband_ε2": {"0.5 eV": 60, "0.75 eV": 35, "1 eV": 33, "1.25 eV": 21, "1.5 eV": 19, "2 eV": 19, "3 eV": 11, "5 eV": 9.9}, "colour_CIELAB": {"L*": 77, "a*": 0, "b*": 0, "C*": 1}, "sunlight_absorbed_by_an_opaque_piece_percent": 45, "daylight_through_a_10_nm_film_percent": 24, "width_of_hyperbolic_range_eV": 0.0, "absorption_of_a_small_sphere_in_water_um2_per_um3": {"400 to 700 nm": 17, "700 to 1350 nm": 5.9}, "mean_interband_ε2_from_800_to_2500_nm": 30}, "ground_state": {"method": "r²SCAN", "program": "dft", "energy_above_hull_meV_per_atom": 44, "magnetic_order": "none"}, "notes_on_the_results": {"notes": ["The free electrons' plasma energy is 3.05 eV (2.9 across c and 3.3 along c). The plasmon is given for light polarised along c, where the crystal conducts best. That polarisation's ε₁ first rises through zero at 3.03 eV, but with an ε₂ of 9.2 that is too damped to count as a plasmon. The lowest zero that is sharp, or has little loss, is the plasmon at 16.09 eV.", "Up to 8 eV, the mean ε₂ of the transitions between bands has a local peak of 10 at 5.2 eV. For light polarised along c, the ε₂ of the transitions between bands is already over 1 at 0.3 eV, the lowest energy that is looked at, so no onset is given. A clear window, in which it stays under 1 just above the plasmon, is looked for only where the plasmon lies under 5 eV.", "At 633 nm, by axis, ε is 6.6 + 21i across c and −1.7 + 13i along c.", "The absorption of a small sphere of it in water has no strong, clear peak between 0.5 and 5 eV, but rises to 39 μm² per μm³ by 5 eV. The sphere's plasmon needs ε₁ near −3.5 and a small ε₂.", "From 0.68 eV to 2.46 eV, ε₁ is negative for one polarisation and positive for another, and that is the widest of several such stretches. But to count as hyperbolic it has to be larger in size than ε₂ in both, and no such range is 0.05 eV wide. Within that stretch it comes nearest at 1.52 eV, where ε is 7.7 + 21i across c and −6.6 + 16i along c."]}, "run_times": {"this_property": ["r²SCAN single point with independent-particle optics (6 atoms, 8×8×8 k-mesh, 91 bands, k·p interpolation between the k-points): 58 s on 4 vCPUs (AMD EPYC)."]}}